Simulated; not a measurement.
{"formula": "Fe2Rh3Pt2", "space_group": "Cmmm", "property": "a calculation that gave no result", "of": {"calculation": "magnetocrystalline anisotropy", "settings": {"functional": "r2SCAN", "self-consistent": false}}, "method": {"name": "magnetocrystalline anisotropy, for the crystal as relaxed in r²SCAN", "program": "dft"}, "notes": ["The remaining notes are on the crystal's structure and ground state.", "r²SCAN puts the magnetic metals Cr, Fe and Co too low in energy beside many of their compounds, so one that has been made can seem unstable, most of all where that element is among its competing phases.", "r²SCAN can give a metal moments that are too large, or that the real one lacks, and can choose the wrong order."], "structure": {"cell": {"a": 2.7, "b": 26.908, "c": 2.71}, "sites": [["Fe", "4i", 0, 0.1382, 0], ["Rh", "2a", 0, 0, 0], ["Rh", "4j", 0, 0.4299, 0.5], ["Pt", "4j", 0, 0.2945, 0.5]], "relaxed_in": "r²SCAN", "starting_structure": "a calculated one from the Alexandria database"}, "ground_state": {"method": "r²SCAN", "program": "dft", "energy_above_hull_meV_per_atom": 113, "magnetic_order": "antiferromagnetic"}, "notes_on_the_results": {"notes": ["The anisotropy is not settled, since the finest k-mesh gives K = 2.83 MJ/m³, but only to within about 1.15. Spin–orbit coupling is added to the collinear state by second variation. In r²SCAN the spin moments within atomic spheres are Fe ±3.28, Rh2 ±0.40, Pt ±0.25 μB. The magnetic atoms are taken to be those of Fe. The finest k-mesh has 17,010 points, with 65 empty bands and a smearing of 0.1 eV."]}, "run_times": {"this_calculation": ["r²SCAN single point with force-theorem magnetic anisotropy, 3 runs (7 atoms, 630 k-points, spin-polarised): from 71 s to 6.7 min (5,040-point k-mesh for the non-self-consistent bands) on 16 vCPUs, summing to 14 min.", "pymatgen, Ewald sums of magnetic dipoles: 1 s on 4 vCPUs (AMD EPYC).", "Together these used 3.7 vCPU-hours."]}}